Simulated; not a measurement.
{"formula": "LiCd4F10", "space_group": "C2/m", "property": "refractive index and optical absorption", "method": {"name": "r²SCAN by independent particles, moved to HSE06's gap, without excitons, local fields, phonons or spin–orbit coupling", "program": "dft", "known_error": "We have no test on magnets, and in our tests on 54 other crystals with direct gaps over 1.2 eV, it missed the refractive index measured below the gap by 3% on average."}, "notes": ["In a magnet one shift for all transitions is crude, and those within an ion's own shell, which colour many such crystals, are missing.", "The onsets share the error of HSE06's gap. We have no test on such magnets, and in our tests on 44 magnetic insulators of 3d metals HSE06 missed the measured gap by 0.7 eV on average.", "Coordinates of k are in the reciprocal axes of the conventional cell.", "The remaining notes are on the crystal's structure and ground state.", "Where the moments lie on non-metals, the gap in r²SCAN can be far narrower than a hybrid functional's.", "r²SCAN can choose the wrong magnetic order, or give one to a crystal that really has none."], "caution": "The crystal's structure or ground state is in some doubt; see the notes after the results.", "values": {"refractive_index_at_long_wavelengths": 1.62, "electronic_permittivity": 2.61, "refractive_index_at_589_nm": 1.65, "refractive_index_at_589_nm_by_polarisation": {"at 34° from c": 1.57, "along b": 1.57, "at 29° from a": 1.81}, "birefringence_at_long_wavelengths": 0.186, "birefringence_at_589_nm": 0.241, "abbe_number": 20, "onset_of_direct_absorption_at_1_per_μm_eV": 3.52, "onset_above_band_gap_eV": 0.07, "onset_of_direct_absorption_at_10_per_μm_eV": 3.64, "direct_absorption_at_589_nm_per_μm": 0, "efficiency_of_an_ideal_solar_cell_0.5_μm_thick_by_direct_absorption_percent": 1.1}, "structure": {"cell": {"a": 6.592, "b": 3.786, "c": 14.956, "beta": 95.85}, "sites": [["Li", "2a", 0, 0, 0], ["Cd", "4i", 0.1914, 0, 0.6051], ["Cd", "4i", 0.4258, 0, 0.1849], ["F", "4i", 0.0787, 0, 0.1302], ["F", "4i", 0.1541, 0, 0.4477], ["F", "4i", 0.2288, 0, 0.7625], ["F", "4i", 0.3736, 0, 0.027], ["F", "4i", 0.4631, 0, 0.3422]], "relaxed_in": "r²SCAN", "starting_structure": "a calculated one from the Alexandria database"}, "ground_state": {"method": "r²SCAN", "program": "dft", "energy_above_hull_meV_per_atom": 34, "magnetic_order": "ferromagnetic", "kind_of_order_is_decided_in_this_method": false}, "notes_on_the_results": {"notes": ["Every transition is moved up by 1.70 eV, which makes the least direct gap 3.52 eV, as in HSE06. The band gap in HSE06 is 3.45 eV, and without phonons nothing is absorbed between the two.", "The transition across r²SCAN's least direct gap, at a point near k = (0.73, 0.2, −0.37), is weak: its Kane energy 2|p|²/m is 0.03 eV, as a mean over polarisations. No transition at that point up to 3.0 eV higher has a mean Kane energy of 1 eV.", "The polarisations' onsets lie close together: their spread, from where one reaches 1 per μm to where all do, is 0.05 eV.", "Up to 11 eV, the mean ε₂, smoothed by 0.1 eV, has peaks of 1.4 at 3.9 eV and 1.1 at 9.5 eV.", "The remaining notes are on the crystal's structure and ground state.", "The crystal's relaxation began in space group R-3m with 15 atoms in the primitive cell, and didn't keep that symmetry.", "The magnetic order is undecided, since an order that lay near or below parallel spins in rougher runs has no final run on this structure."]}, "run_times": {"this_property": ["HSE06 single point with band energies (15 atoms, 48 k-points, bands at 8 k-points, spin-polarised): 65 s on 16 vCPUs (Intel Xeon).", "r²SCAN single point with independent-particle optics (15 atoms, 200 k-points, 100-point k-mesh for the optics, 119 bands, k·p interpolation between the k-points, spin-polarised): 39 s on 16 vCPUs (Intel Xeon).", "r²SCAN single point with independent-particle optics (15 atoms, 200 k-points, 1 k-point for the optics, 22 empty bands, spin-polarised): 45 s on 16 vCPUs (Intel Xeon).", "Together these used 40 vCPU-minutes."]}}